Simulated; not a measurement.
{"step": "Ir(acac)3* → Ir(CH3C(O)CC(CH3)O)(acac)2* + H*", "covered_by": "Zn*, 25 in the cell, or 15.5 a nm²", "abbreviations": {"acac": "acetylacetonate, C5H7O2"}, "face": "Ir(111)", "about": "Part of a network of reactions for the thermal atomic layer deposition of Ir on itself. The slab was cut from the crystal at rev-vdW-DF2's lattice (a = 3.859 Å), and is 11.1 Å thick, with its lowest 67% of atoms held. In rev-vdW-DF2's tests of this slab with Cl, CO and an adatom, a finer k-mesh than the energies' moved an energy of adsorption by up to 0.02 eV (1.0%), a wider cell (where the site was the same) by 0.05 eV (2.3%), and more held layers by 0.06 eV (2.9%), where the percentages are of those energies' mean size.", "method": "Plane-wave PAW DFT in our DFT code. rev-vdW-DF2 made the structures and vibrations, from starts that learned potentials proposed, and r²SCAN+rVV10, optB88-vdW and RPBE are single points on those structures. optB88-vdW is close kin to rev-vdW-DF2, so their agreement shows little. RPBE has no dispersion, so it binds large fragments too weakly, to the slab and to each other. A star marks what is adsorbed. Energies are electronic, with no zero-point energy unless they say so. PET-MAD ran with D3 dispersion. The slab is Ir150, with its lowest 100 atoms held, in a cell of 1.61 nm² by 35 Å, with a dipole correction. Its k-mesh is 2×2 shifted for structures and 3×3 shifted for energies, which are extrapolated from a Gaussian smearing of 0.2 eV. Each energy had a search for lower electronic states. rev-vdW-DF2's also tested for a magnet, and the other methods have spin only where it found one. In a bond or a structure the slab's atoms are marked (s) and the layer's (l), and z is from the slab's highest atom under the layer alone. Atoms count as bonded within 1.22 times the sum of their covalent radii plus 0.1 Å, and hollows of different stacking aren't told apart. Wavenumbers are with the slab held still, so by the reduced mass the stretch of a bond to one of its atoms is too low, by up to about half where that atom is much the lighter. The layer is held still too, so the stretch of a heavy atom's bond to one of its light atoms can be several times too low. The layer serves as the surface. Its atoms stay near their places in the lowest arrangement found in which all touch the slab, and none of the slab's moves by over about 1.8 Å. Each energy is taken against that layer alone. Whatever the equation names is added to the whole layer. Whether such a layer would form, or last at a process's temperature, isn't tested here. Each reactant and product is at its lowest found, in a cell of its own with the whole layer. But Ir(acac)3* was sought by landing the free molecule, so a lower form may lie behind a barrier. A path may pass through such a form, and the values still count from the given one.", "the_layer_alone_in_rev-vdW-DF2": {"copies_by_their_bonds": {"Zn to 3 Ir": 25}, "contacts_of_bonding_length_between_copies": {"Zn–Zn": 75}}, "search": "The learned potential PET-MAD began 18 scans and 40 guesses with the bonds half made, and refined the lowest. DFT tried 2 of its lowest paths, and a lower one may exist. Moves between sites are taken to be faster than the step.", "known_errors": ["Against 15 barriers of small molecules on Ru, Rh, Ir and NiAl, derived from measurements (three are those of functionals that match molecular beams, one of them RPBE), the mean absolute error was 0.41 eV (46% of the mean size) in rev-vdW-DF2, 0.50 (55%) in r²SCAN+rVV10, 0.35 (39%) in optB88-vdW and 0.16 (18%) in RPBE. On average rev-vdW-DF2 put the 7 from the gas 0.56 eV (77%) too low, the 5 splittings on the surface 0.29 eV (31%) too low and the 3 recombinations 0.28 eV (22%) too high. In rev-vdW-DF2, 29 differences between them of over 0.2 eV (0.87 on average) were 58% off, and 86% had the right sign. So rev-vdW-DF2 missed our pass mark (0.2 eV and 25%, with differences under 50% off and 85% right in sign). RPBE met it. Trends between faces are barely tested. No measured case had a halogen, a precursor or a large ligand, or was on Mo or a silicide.", "In all 26 whole reactions that were checked against tabulated enthalpies (of metal halides, carbonyls and RuO₄), all four methods put the way from the gaseous precursor to the film too far uphill, by a mean 1.6 to 1.9 eV a molecule (47% to 57% of the mean size). Their spread doesn't show this error, and how it's shared among the steps is unknown.", "That check is of clean faces. Among spectators only two values were checked, water's binding among O on Ru and CO's barrier to burning among O on Rh (with 0.44 of a layer, against the measured 0.5), and the mean absolute error was 0.18 eV (20% of the mean size) in rev-vdW-DF2, 0.33 (37%) in r²SCAN+rVV10, 0.18 (21%) in optB88-vdW and 0.27 (30%) in RPBE. These are too few for a pass.", "A lower arrangement may exist. A fragment that is no step's reactant has seldom had such a start.", "Of 161 random states and tops on covered faces, a search twice as long from another seed found one lower by over 0.1 eV for 29 (18%), by 1.12 eV at most, and only a higher one for 25. It found one for 1 of the 2 that had none.", "In 14 random cases with no spin in the narrower cells, VASP's r²SCAN+rVV10 gave the saddles' heights over their two ends within 0.008 eV of this program's on average (1.0% of their mean size), and 0.04 eV at worst."], "outcome": "The top is a saddle that was converged on DFT's forces, with a negative curvature along its mode. DFT relaxations from its two sides gave the structures before and after it. Those could stop at 0.05 eV/Å, so either may be a shelf and no true minimum.", "top_above_the_reactants_eV": {"covered": {"rev-vdW-DF2": 2.54, "r²SCAN+rVV10": 2.28, "optB88-vdW": 2.43, "RPBE": 4.63, "range": "2.35 eV, 79% of their mean size (0.26 eV without RPBE)"}, "clean": {"rev-vdW-DF2": 0.5, "r²SCAN+rVV10": 0.5, "optB88-vdW": 0.57, "RPBE": 0.55}}, "top_above_the_free_molecule_eV": {"covered": {"rev-vdW-DF2": 2.03, "r²SCAN+rVV10": 1.64, "optB88-vdW": 1.72, "RPBE": 4.87, "range": "3.23 eV, 126% of their mean size (0.39 eV without RPBE)", "signs": "agree"}, "clean": {"rev-vdW-DF2": -1.72, "r²SCAN+rVV10": -2.56, "optB88-vdW": -1.65, "RPBE": 2.08}}, "rise_of_the_top_from_the_clean_face_eV": {"rev-vdW-DF2": 3.76, "r²SCAN+rVV10": 4.2, "optB88-vdW": 3.38, "RPBE": 2.8, "range": "1.40 eV, 40% of their mean size (0.82 eV without RPBE)", "signs": "agree"}, "rates": {"about": "By transition-state theory, at kT/h over the highest in free energy of the top and the two sides, with no tunnelling, diffusion or count of equivalent paths. Where two fragments meet, a constant is per site, and is to be multiplied by both coverages. The adsorbate's atoms vibrate harmonically on a rigid slab, with imaginary modes and those under 50 cm⁻¹ raised to that, which understates the entropy of what is loosely bound. They leave out the layer's own vibrations and the entropy of its arrangements. The products apart have no energy here, so no rise to them is counted.", "°C": [200, 300, 400], "forward": {"rev-vdW-DF2_zero_point_change_to_the_top_eV": -0.26, "rev-vdW-DF2_prefactor_over_the_top_at_300_°C_per_s": "2.8e+10", "log10_rate_constant_per_s": {"rev-vdW-DF2": [-13.9, -9.6, -6.6], "r²SCAN+rVV10": [-11.2, -7.4, -4.7], "optB88-vdW": [-12.8, -8.7, -5.8], "RPBE": [-36.2, -28.0, -22.2], "range": [25.0, 20.6, 17.5], "range_without_RPBE": [2.7, 2.2, 1.9]}}, "from_the_gas": {"about": "Of an ideal gas that is trapped at every collision, and then either leaves or takes this step, on 15 sites a nm².", "collisions_per_site_and_s_at_10_Pa": [3600.0, 3300.0, 3100.0], "log10_chance_per_collision": {"rev-vdW-DF2": [-27.6, -24.0, -21.5], "r²SCAN+rVV10": [-23.4, -20.6, -18.6], "optB88-vdW": [-24.3, -21.3, -19.2], "RPBE": [-57.8, -49.0, -42.8], "range": [34.4, 28.4, 24.2], "range_without_RPBE": [4.2, 3.4, 2.9]}}}, "in_rev-vdW-DF2": {"apart": {"Ir(acac)3*": "no bond to the slab"}, "along_the_path": {"before": {"eV_against_the_top_on_the_structures_mesh": -1.72, "parting_C36–H37_Å": 1.1, "bonded": "C to 1 Zn (×2); O to 1 Zn"}, "top": {"eV_against_the_top_on_the_structures_mesh": 0.0, "parting_C36–H37_Å": 2.05, "bonded": "C to 1 Zn (×2); H to 1 Zn; O to 1 Zn"}, "after": {"eV_against_the_top_on_the_structures_mesh": -0.38, "parting_C36–H37_Å": 3.83, "bonded": "C to 1 Zn (×2); H to 2 Zn; O to 2 Zn"}}, "at_the_top": {"bonds_to_the_slab_Å": {"C36–Zn(l)": [2.04], "H37–Zn(l)": [1.63], "C38–Zn(l)": [2.0], "O43–Zn(l)": [2.09]}, "own_bonds_Å": {"C2–C6": 1.5, "Ir1–O7": 2.02, "C6–O7": 1.28, "C6–C8": 1.4, "C8–C10": 1.4, "C10–C11": 1.5, "Ir1–O15": 2.02, "C10–O15": 1.29, "C16–C20": 1.5, "Ir1–O21": 2.01, "C20–O21": 1.28, "C20–C22": 1.4, "C22–C24": 1.4, "C24–C25": 1.5, "Ir1–O29": 2.02, "C24–O29": 1.29, "C30–C34": 1.5, "Ir1–O35": 2.06, "C34–O35": 1.31, "C34–C36": 1.4, "C36–C38": 1.48, "C38–C39": 1.53, "Ir1–O43": 2.1, "C38–O43": 1.5}, "bader_charge_e": -1.21, "bader_charges_e": {"Ir1": 1.55, "C2": 0.02, "C6": 0.73, "O7": -1.06, "C8": -0.06, "C10": 0.71, "C11": 0.01, "O15": -1.07, "C16": 0.03, "C20": 0.73, "O21": -1.05, "C22": -0.04, "C24": 0.72, "C25": 0.01, "O29": -1.07, "C30": 0.02, "C34": 0.66, "O35": -1.04, "C36": -0.32, "C38": 0.13, "C39": 0.03, "O43": -0.98}, "work_function_eV": {"the_layer_alone": 4.69, "with_it": 4.09}, "wavenumbers_cm-1": "558i 26 31 42 47 57 61 63 74 81 87 91 96 101 122 148 153 161 172 178 191 194 210 212 240 247 258 264 271 288 296 305 307 317 335 349 389 422 432 439 449 458 468 491 521 528 535 576 599 631 632 647 649 665 684 693 696 767 776 847 922 923 937 941 946 974 991 995 1002 1004 1006 1010 1011 1015 1016 1017 1041 1129 1183 1197 1249 1261 1264 1308 1337 1341 1342 1343 1346 1350 1362 1388 1394 1402 1408 1411 1413 1418 1422 1423 1426 1430 1437 1442 1448 1510 1519 1520 1526 2919 2923 2923 2929 2934 2958 2978 2983 2986 2996 3005 3012 3019 3024 3034 3035 3048 3053 3100 3107", "structure_Å": "Ir1 0.00 0.00 5.78; C2 4.15 -0.65 6.61; H3 3.98 -1.39 7.40; H4 4.47 -1.19 5.70; H5 4.96 0.03 6.90; C6 2.88 0.09 6.31; O7 1.83 -0.65 6.33; C8 2.92 1.47 6.04; H9 3.88 1.96 6.15; C10 1.84 2.28 5.69; C11 2.00 3.78 5.68; H12 3.02 4.08 5.42; H13 1.29 4.24 4.98; H14 1.77 4.17 6.68; O15 0.65 1.87 5.39; C16 -1.17 1.41 9.64; H17 -0.96 0.49 10.21; H18 -2.10 1.86 10.00; H19 -0.33 2.10 9.81; C20 -1.25 1.07 8.17; O21 -0.16 0.59 7.69; C22 -2.44 1.28 7.46; H23 -3.28 1.67 8.04; C24 -2.69 1.05 6.10; C25 -4.06 1.35 5.57; H26 -4.78 1.55 6.38; H27 -4.03 2.24 4.92; H28 -4.42 0.51 4.96; O29 -1.85 0.61 5.22; C30 -3.05 -2.87 5.78; H31 -2.98 -3.29 6.80; H32 -3.43 -3.63 5.09; H33 -3.78 -2.04 5.83; C34 -1.70 -2.36 5.36; O35 -1.06 -1.69 6.29; C36 -1.16 -2.58 4.09; H37 -0.93 -4.58 3.68; C38 0.29 -2.28 3.93; C39 1.22 -2.98 4.92; H40 0.94 -2.83 5.97; H41 2.26 -2.65 4.78; H42 1.17 -4.06 4.71; O43 0.44 -0.79 3.88; Zn(l) -2.12 -2.72 2.30; Zn(l) -0.66 -5.25 2.22; Zn(l) 0.80 -2.86 2.08; Zn(l) -0.73 -0.29 2.21"}}, "notes": ["Ir(acac)3* is bound differently on the clean face (C to 1 Ir (×4); O to 1 Ir (×2)), so the two faces' values are of unlike states.", "Ir(acac)3* is taken as it lands from the gas, with no full bond from its Ir to the slab. A form with one may be much lower, and may be the one in which it lands on another face.", "In RPBE the reactant lies above the free molecule at this structure, so barriers and rates from that state mean little there."], "run_times": ["a search for a fragment's layers with the learned potential PET-MAD (179 atoms): 5,122 s on 16 vCPUs (AMD EPYC).", "anneals by molecular dynamics, and relaxations with a learned potential, and not DFT (175 atoms): 144 s on one shared H100.", "relaxations with a learned potential, and not DFT (175 atoms): 4 s on one shared H100.", "rev-vdW-DF2 relaxation of a slab in our DFT code, 2 runs (175 atoms): 151 to 372 s each on 16 vCPUs (AMD EPYC, Intel Xeon).", "a run of our DFT code that needed more memory, 2 runs (175 atoms): 319 to 1,174 s each on 16 vCPUs (AMD EPYC, Intel Xeon).", "rev-vdW-DF2 single point on a slab in our DFT code, with a search for lower electronic states, 2 runs (175 atoms): 1,021 to 1,573 s each on 32 vCPUs (AMD EPYC, Intel Xeon).", "a search for a fragment's poses with the learned potential PET-MAD (218 atoms): 2,463 s on 16 vCPUs (AMD EPYC).", "a search for a step's saddles with the learned potential PET-MAD (218 atoms): 5,072 s on 16 vCPUs (AMD EPYC).", "rev-vdW-DF2 search for a saddle and its ends in our DFT code, with the learned potential PET-MAD choosing the steps (218 atoms): 6,926 s on 16 vCPUs (AMD EPYC).", "r²SCAN+rVV10 single point on a slab in our DFT code, with a search for lower electronic states (175 atoms): 5,355 s on 16 vCPUs (Intel Xeon).", "optB88-vdW single point on a slab in our DFT code, with a search for lower electronic states (175 atoms): 639 s on 16 vCPUs (Intel Xeon).", "RPBE single point on a slab in our DFT code, with a search for lower electronic states (175 atoms): 785 s on 16 vCPUs (Intel Xeon).", "rev-vdW-DF2 single point on a slab in our DFT code, with a search for lower electronic states (175 atoms): 143 s on 16 vCPUs (AMD EPYC).", "a run of our DFT code that needed more memory (218 atoms): 1,904 s on 32 vCPUs (Intel Xeon).", "rev-vdW-DF2 single point on a slab in our DFT code, with a search for lower electronic states (218 atoms): 1,094 s on 60 vCPUs (AMD EPYC).", "r²SCAN+rVV10 single point on a slab in our DFT code, with a search for lower electronic states (218 atoms): 1,931 s on 32 vCPUs (Intel Xeon).", "optB88-vdW single point on a slab in our DFT code, with a search for lower electronic states (218 atoms): 230 s on 32 vCPUs (AMD EPYC).", "RPBE single point on a slab in our DFT code, with a search for lower electronic states (218 atoms): 215 s on 32 vCPUs (AMD EPYC).", "rev-vdW-DF2 force constants of an adsorbate by finite differences in our DFT code, 8 runs (218 atoms): 2,011 to 6,116 s each on 16 vCPUs (AMD EPYC, Intel Xeon)."]}